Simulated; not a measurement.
{"formula": "TbPtGa", "space_group": "Pnma", "property": "optical response and colour of a metal", "method": {"name": "r²SCAN", "program": "our DFT code", "known_error": "In our tests on 21 metals, its reflectance near 633 nm missed the measured one by 4 percentage points in the median, but by 19 to 28 in copper, TiN and AuAl₂, and in an earlier test by 38 in VN."}, "notes": ["The spectrum is that of independent particles, without local fields or spin–orbit coupling. The free electrons' damping isn't calculated, but taken as 0.1 eV. The transitions between bands are smeared by 0.1 eV, and their lifetimes, which would smooth peaks and dips, are left out.", "A reflectance is a flat surface's at normal incidence, and the colour is that of its mirror reflection in daylight. They and ε are means over polarisations. The film is free-standing and has that mean ε, and the sunlight is AM1.5G. The sphere is far smaller than the wavelength, and a value for a range is a mean over photon energy.", "The 4f electrons of Tb are held in the core, so every transition from or to them is missing.", "The lowest plasmon is taken as the first energy at which ε₁ rises through zero with an ε₂ under 2, or under 5 if that zero is sharp. The strongest peak of energy loss can lie far higher. Over 8 eV ε₁ often grazes zero, so the plasmon can be many eV wide, and another zero could have counted. Its energy hasn't been tested against measurement.", "The remaining notes are on the crystal's structure and ground state.", "Tb is calculated as trivalent, with its 4f electrons held in the core, so their moment and levels are left out. Its PAW file is pslibrary's, regenerated with an added f projector that was set by agreement with VASP.", "The ground state's values with spin–orbit coupling are our DFT code's without it, plus the changes that VASP finds in r²SCAN, since our DFT code can't add it with our PAW files that hold 4f electrons in the core."], "caution": "The crystal's structure or ground state is in some doubt; see the notes after the results.", "values": {"unscreened_plasma_energy_of_free_electrons_eV": 4.08, "least_unscreened_plasma_energy_over_polarisations_eV": 3.34, "polarisation_of_plasmon_and_onset": "along a", "lowest_plasmon_eV": 14.44, "interband_onset_eV": null, "reflectance_percent": {"450 nm": 41, "550 nm": 47, "633 nm": 54, "650 nm": 54}, "permittivity_at_633_nm": {"ε1": -2.7, "ε2": 13}, "interband_ε2": {"0.5 eV": 69, "0.75 eV": 60, "1 eV": 42, "1.25 eV": 26, "1.5 eV": 16, "2 eV": 13, "3 eV": 10, "5 eV": 7.5}, "plasmonic_quality_−ε1/ε2_at_633_nm": 0.21, "colour_CIELAB": {"L*": 75, "a*": 4, "b*": 7, "C*": 8}, "sunlight_absorbed_by_an_opaque_piece_percent": 41, "daylight_through_a_10_nm_film_percent": 36, "width_of_hyperbolic_range_eV": 0.0, "absorption_of_a_small_sphere_in_water_um2_per_um3": {"400 to 700 nm": 21, "700 to 1350 nm": 6.1}, "mean_interband_ε2_from_800_to_2500_nm": 41}, "structure": {"cell": {"a": 6.937, "b": 4.421, "c": 7.621}, "sites": [["Tb", "4c", 0.0147, 0.25, 0.1996], ["Pt", "4c", 0.2797, 0.25, 0.9043], ["Ga", "4c", 0.1742, 0.25, 0.5771]], "relaxed_in": "r²SCAN", "starting_structure": "a measured one from the Crystallography Open Database"}, "ground_state": {"method": "r²SCAN", "program": "our DFT code", "energy_above_hull_meV_per_atom": 0, "magnetic_order_without_4f_moments": "none"}, "notes_on_the_results": {"notes": ["The free electrons' plasma energy is 4.08 eV (4.4 along a, 4.4 along b and 3.3 along c). The plasmon is given for light polarised along a, where the crystal conducts best. That polarisation's ε₁ first rises through zero at 2.49 eV, but with an ε₂ of 10 that is too damped to count as a plasmon. The lowest zero that is sharp, or has little loss, is the plasmon at 14.44 eV.", "For light polarised along a, the ε₂ of the transitions between bands is already over 1 at 0.3 eV, the lowest energy that is looked at, so no onset is given. A clear window, in which it stays under 1 just above the plasmon, is looked for only where the plasmon lies under 5 eV.", "At 633 nm, by axis, ε is −4.6 + 13i along a, −7.3 + 11i along b and 3.8 + 16i along c. Depending on the polarisation, it reflects 55% along a, 61% along b and 46% along c, a contrast of 15 points.", "The absorption of a small sphere of it in water has no strong, clear peak between 0.5 and 5 eV, but rises to 62 μm² per μm³ by 5 eV. The sphere's plasmon needs ε₁ near −3.5 and a small ε₂.", "From 2.75 eV to 5.46 eV, ε₁ is negative for one polarisation and positive for another, and that is the widest of several such stretches. But to count as hyperbolic it has to be larger in size than ε₂ in both, and no such range is 0.05 eV wide. Within that stretch it comes nearest at 3.00 eV, where ε is 1.2 + 9.1i along a, 4.1 + 8.7i along b and −3.5 + 14i along c.", "The remaining notes are on the crystal's structure and ground state.", "Learned potentials relaxed some other structures of this formula and put them higher, and DFT didn't calculate them, so one may still be lower."]}, "run_times": {"this_property": ["Our DFT code, r²SCAN single point with independent-particle optics (12 atoms, 240 k-points, 108 empty bands): 72 min on 4 vCPUs (AMD EPYC)."]}}